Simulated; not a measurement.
{"material": "amorphous Ta₀.₇Ti₀.₃O₂.₃₅ on GaN", "family": "amorphous insulators on GaN and silicon carbide", "design": {"channel": "GaN", "host": "Ta", "guest": "Ti", "share": 0.3, "nitrogen": 0}, "what": "one periodic stack of amorphous Ta₀.₇Ti₀.₃O₂.₃₅ and GaN(0001), with two interfaces", "formula": "Ga120Ta22Ti9H18N120O82", "method": "Quenched from the melt with the learned potential PET-MAD, and partly relaxed in r²SCAN with the channel's inner planes held. The barriers use this stack's line-up, HSE06 edges for the channel, and dielectric-dependent PBE0 edges for the vibrating glass. The channel is two mirrored halves, whose backs are capped with hydrogen and face each other across a gap.", "check_against_measurements": {"summary": "Barriers for holes were compared with 18 photoemission values from three groups, mostly of simple oxides on GaN. A change of insulator within one group's values was 0.63 eV off, against 1.03 eV for predicting no change, but among the metal oxides alone it was hardly better than predicting no change. Barriers for electrons failed the same check (1.6 eV off, no better than no change), and oxynitrides, the interface's own dipole and the other properties are unchecked.", "properties": {"barrier for holes": {"bar": "missed, with an error in a change of 0.63 eV, where 0.5 was allowed and predicting no change gives 1.03", "least_change_taken_as_resolved": "0.65 eV"}}, "failed": {"barrier for electrons": "an error in a change of 1.63 eV, against a bar of 0.50 and 1.60 for predicting no change"}}, "known_limit": "Against 12 measured cases on GaN and SiC, ten of this method's conduction edges were within about 0.8 eV, as often high as low. MgO's was about 3 eV too low, and that of an oxide of Al and Ti 1.5 eV too high. So a change in the barrier for electrons between insulators was no better than predicting none.", "caveats": ["By our own rule, a cell is partly crystallised if its cations' strongest Bragg peak is over half a perfect crystal's. Glassy ones have 0.15 to 0.4 of it, and some lie between.", "The hybrid's gaps of these glasses can miss those of real films by about 2 eV either way. Silica's is 9.9 eV against a measured 8.9 (Afanas'ev and Stesmans, 2000), and MgO's barriers on GaN are 2.3 eV for holes and 0.1 for electrons, against a measured 1.2 and 2.8 (Supardan and colleagues, 2019)."], "against_photoemission": "This very pair wasn't compared. In the check's Ta₂O₅ on GaN, the insulator's conduction edge over the channel's valence edge is 0.78 eV above one group's measured value, and the barrier for holes is 0.44 eV above one group's measured value. This design may miss by another amount.", "quench_ps": 13.8, "partly_crystallised": false, "strongest_bragg_peak_of_the_cations": 0.31, "barriers_ev": {"electrons": 1.078, "holes": 0.969}, "r2scan_gap_at_one_k_point_ev": 2.385, "largest_force_left_ev_angstrom": 0.115, "structure_from_learned_potential": {"lattice_angstrom": [[9.567, 5.524, 0.0], [-9.567, 5.524, 0.0], [0.0, 0.0, 46.817]], "sites_fractional": [["Ga", 0.997, 0.5013, 0.5994], ["Ga", 0.1666, 0.8321, 0.5984], ["Ga", 0.0028, 0.0086, 0.6004], ["Ga", 0.1641, 0.3329, 0.5969], ["Ga", 0.3316, 0.6687, 0.5987], ["Ga", 0.3313, 0.1622, 0.5985], ["Ga", 0.4961, 0.494, 0.6], ["Ga", 0.675, 0.8363, 0.601], ["Ga", 0.4998, 0.9998, 0.6007], ["Ga", 0.6607, 0.3287, 0.5988], ["Ga", 0.8307, 0.6666, 0.5929], ["Ga", 0.83, 0.1682, 0.5992], ["N", 0.1621, 0.6646, 0.5846], ["N", 0.3341, 0.9959, 0.5849], ["N", 0.1676, 0.1672, 0.5844], ["N", 0.3341, 0.5019, 0.5862], ["N", 0.5061, 0.8346, 0.5871], ["N", 0.4963, 0.3302, 0.585], ["N", 0.6619, 0.6639, 0.5858], ["N", 0.8358, 0.0041, 0.5858], ["N", 0.6633, 0.1654, 0.5849], ["N", 0.8272, 0.4977, 0.5851], ["N", 0.9981, 0.8362, 0.5863], ["N", 0.9958, 0.3353, 0.5853], ["Ga", 0.1659, 0.6662, 0.5436], ["Ga", 0.3345, 0.9998, 0.5438], ["Ga", 0.1669, 0.1664, 0.5434], ["Ga", 0.3338, 0.5006, 0.5441], ["Ga", 0.5015, 0.8344, 0.5448], ["Ga", 0.4994, 0.3327, 0.5438], ["Ga", 0.6642, 0.6664, 0.5435], ["Ga", 0.8338, 0.0008, 0.5443], ["Ga", 0.6658, 0.1659, 0.5438], ["Ga", 0.8325, 0.4981, 0.5431], ["Ga", 0.0015, 0.8356, 0.5435], ["Ga", 0.9988, 0.3333, 0.5438], ["N", 0.0, 0.5, 0.5302], ["N", 0.1667, 0.8333, 0.5302], ["N", 0.0, 0.0, 0.5302], ["N", 0.1667, 0.3333, 0.5302], ["N", 0.3333, 0.6667, 0.5302], ["N", 0.3333, 0.1667, 0.5302], ["N", 0.5, 0.5, 0.5302], ["N", 0.6667, 0.8333, 0.5302], ["N", 0.5, 0.0, 0.5302], ["N", 0.6667, 0.3333, 0.5302], ["N", 0.8333, 0.6667, 0.5302], ["N", 0.8333, 0.1667, 0.5302], ["Ga", 0.0, 0.5, 0.4883], ["Ga", 0.1667, 0.8333, 0.4883], ["Ga", 0.0, 0.0, 0.4883], ["Ga", 0.1667, 0.3333, 0.4883], ["Ga", 0.3333, 0.6667, 0.4883], ["Ga", 0.3333, 0.1667, 0.4883], ["Ga", 0.5, 0.5, 0.4883], ["Ga", 0.6667, 0.8333, 0.4883], ["Ga", 0.5, 0.0, 0.4883], ["Ga", 0.6667, 0.3333, 0.4883], ["Ga", 0.8333, 0.6667, 0.4883], ["Ga", 0.8333, 0.1667, 0.4883], ["N", 0.1667, 0.6667, 0.4747], ["N", 0.3333, 1.0, 0.4747], ["N", 0.1667, 0.1667, 0.4747], ["N", 0.3333, 0.5, 0.4747], ["N", 0.5, 0.8333, 0.4747], ["N", 0.5, 0.3333, 0.4747], ["N", 0.6667, 0.6667, 0.4747], ["N", 0.8333, 1.0, 0.4747], ["N", 0.6667, 0.1667, 0.4747], ["N", 0.8333, 0.5, 0.4747], ["N", 0.0, 0.8333, 0.4747], ["N", 1.0, 0.3333, 0.4747], ["Ga", 0.1667, 0.6667, 0.4329], ["Ga", 0.3333, 1.0, 0.4329], ["Ga", 0.1667, 0.1667, 0.4329], ["Ga", 0.3333, 0.5, 0.4329], ["Ga", 0.5, 0.8333, 0.4329], ["Ga", 0.5, 0.3333, 0.4329], ["Ga", 0.6667, 0.6667, 0.4329], ["Ga", 0.8333, 1.0, 0.4329], ["Ga", 0.6667, 0.1667, 0.4329], ["Ga", 0.8333, 0.5, 0.4329], ["Ga", 0.0, 0.8333, 0.4329], ["Ga", 1.0, 0.3333, 0.4329], ["N", 0.0, 0.5, 0.4192], ["N", 0.1667, 0.8333, 0.4192], ["N", 0.0, 0.0, 0.4192], ["N", 0.1667, 0.3333, 0.4192], ["N", 0.3333, 0.6667, 0.4192], ["N", 0.3333, 0.1667, 0.4192], ["N", 0.5, 0.5, 0.4192], ["N", 0.6667, 0.8333, 0.4192], ["N", 0.5, 0.0, 0.4192], ["N", 0.6667, 0.3333, 0.4192], ["N", 0.8333, 0.6667, 0.4192], ["N", 0.8333, 0.1667, 0.4192], ["Ga", 0.0, 0.5, 0.3774], ["Ga", 0.1667, 0.8333, 0.3774], ["Ga", 0.0, 0.0, 0.3774], ["Ga", 0.1667, 0.3333, 0.3774], ["Ga", 0.3333, 0.6667, 0.3774], ["Ga", 0.3333, 0.1667, 0.3774], ["Ga", 0.5, 0.5, 0.3774], ["Ga", 0.6667, 0.8333, 0.3774], ["Ga", 0.5, 0.0, 0.3774], ["Ga", 0.6667, 0.3333, 0.3774], ["Ga", 0.8333, 0.6667, 0.3774], ["Ga", 0.8333, 0.1667, 0.3774], ["N", 0.1667, 0.6667, 0.3637], ["N", 0.3333, 1.0, 0.3637], ["N", 0.1667, 0.1667, 0.3637], ["N", 0.3333, 0.5, 0.3637], ["N", 0.5, 0.8333, 0.3637], ["N", 0.5, 0.3333, 0.3637], ["N", 0.6667, 0.6667, 0.3637], ["N", 0.8333, 1.0, 0.3637], ["N", 0.6667, 0.1667, 0.3637], ["N", 0.8333, 0.5, 0.3637], ["N", 0.0, 0.8333, 0.3637], ["N", 1.0, 0.3333, 0.3637], ["H", 0.3333, 1.0, 0.3419], ["H", 0.1667, 0.1667, 0.3419], ["H", 0.3333, 0.5, 0.3419], ["H", 0.5, 0.8333, 0.3419], ["H", 0.6667, 0.6667, 0.3419], ["H", 0.6667, 0.1667, 0.3419], ["H", 0.8333, 0.5, 0.3419], ["H", 0.0, 0.8333, 0.3419], ["H", 1.0, 0.3333, 0.3419], ["Ga", 0.9985, 0.5049, 0.0019], ["Ga", 0.1687, 0.8376, 0.0025], ["Ga", 0.9965, 0.0041, 0.9985], ["Ga", 0.1618, 0.3362, 0.9991], ["Ga", 0.3334, 0.6659, 0.0023], ["Ga", 0.3339, 0.1694, 0.9992], ["Ga", 0.5007, 0.5032, 0.9993], ["Ga", 0.6637, 0.8356, 0.001], ["Ga", 0.5015, 0.0078, 0.0005], ["Ga", 0.6672, 0.3409, 0.9977], ["Ga", 0.8339, 0.6738, 0.0014], ["Ga", 0.8303, 0.1698, 0.0031], ["N", 0.168, 0.6703, 0.0153], ["N", 0.3346, 0.0048, 0.0144], ["N", 0.1656, 0.1695, 0.0121], ["N", 0.332, 0.4974, 0.0135], ["N", 0.4976, 0.8378, 0.0141], ["N", 0.499, 0.3354, 0.0129], ["N", 0.6649, 0.671, 0.0144], ["N", 0.8312, 0.0007, 0.0143], ["N", 0.6646, 0.1748, 0.0139], ["N", 0.8316, 0.5049, 0.014], ["N", 0.002, 0.8407, 0.0134], ["N", 0.9987, 0.3381, 0.0148], ["Ga", 0.1669, 0.667, 0.0563], ["Ga", 0.3341, 0.0012, 0.0557], ["Ga", 0.1667, 0.1669, 0.0545], ["Ga", 0.3334, 0.4987, 0.0553], ["Ga", 0.4999, 0.8343, 0.0557], ["Ga", 0.5003, 0.3335, 0.0547], ["Ga", 0.666, 0.6669, 0.0556], ["Ga", 0.8334, 0.9994, 0.0557], ["Ga", 0.666, 0.1684, 0.0555], ["Ga", 0.8325, 0.4999, 0.0554], ["Ga", 0.0001, 0.8346, 0.0554], ["Ga", 0.0007, 0.3344, 0.0559], ["N", 0.0, 0.5, 0.0691], ["N", 0.1667, 0.8333, 0.0691], ["N", 0.0, 0.0, 0.0691], ["N", 0.1667, 0.3333, 0.0691], ["N", 0.3333, 0.6667, 0.0691], ["N", 0.3333, 0.1667, 0.0691], ["N", 0.5, 0.5, 0.0691], ["N", 0.6667, 0.8333, 0.0691], ["N", 0.5, 0.0, 0.0691], ["N", 0.6667, 0.3333, 0.0691], ["N", 0.8333, 0.6667, 0.0691], ["N", 0.8333, 0.1667, 0.0691], ["Ga", 0.0, 0.5, 0.1109], ["Ga", 0.1667, 0.8333, 0.1109], ["Ga", 0.0, 0.0, 0.1109], ["Ga", 0.1667, 0.3333, 0.1109], ["Ga", 0.3333, 0.6667, 0.1109], ["Ga", 0.3333, 0.1667, 0.1109], ["Ga", 0.5, 0.5, 0.1109], ["Ga", 0.6667, 0.8333, 0.1109], ["Ga", 0.5, 0.0, 0.1109], ["Ga", 0.6667, 0.3333, 0.1109], ["Ga", 0.8333, 0.6667, 0.1109], ["Ga", 0.8333, 0.1667, 0.1109], ["N", 0.1667, 0.6667, 0.1246], ["N", 0.3333, 1.0, 0.1246], ["N", 0.1667, 0.1667, 0.1246], ["N", 0.3333, 0.5, 0.1246], ["N", 0.5, 0.8333, 0.1246], ["N", 0.5, 0.3333, 0.1246], ["N", 0.6667, 0.6667, 0.1246], ["N", 0.8333, 1.0, 0.1246], ["N", 0.6667, 0.1667, 0.1246], ["N", 0.8333, 0.5, 0.1246], ["N", 0.0, 0.8333, 0.1246], ["N", 1.0, 0.3333, 0.1246], ["Ga", 0.1667, 0.6667, 0.1664], ["Ga", 0.3333, 1.0, 0.1664], ["Ga", 0.1667, 0.1667, 0.1664], ["Ga", 0.3333, 0.5, 0.1664], ["Ga", 0.5, 0.8333, 0.1664], ["Ga", 0.5, 0.3333, 0.1664], ["Ga", 0.6667, 0.6667, 0.1664], ["Ga", 0.8333, 1.0, 0.1664], ["Ga", 0.6667, 0.1667, 0.1664], ["Ga", 0.8333, 0.5, 0.1664], ["Ga", 0.0, 0.8333, 0.1664], ["Ga", 1.0, 0.3333, 0.1664], ["N", 0.0, 0.5, 0.1801], ["N", 0.1667, 0.8333, 0.1801], ["N", 0.0, 0.0, 0.1801], ["N", 0.1667, 0.3333, 0.1801], ["N", 0.3333, 0.6667, 0.1801], ["N", 0.3333, 0.1667, 0.1801], ["N", 0.5, 0.5, 0.1801], ["N", 0.6667, 0.8333, 0.1801], ["N", 0.5, 0.0, 0.1801], ["N", 0.6667, 0.3333, 0.1801], ["N", 0.8333, 0.6667, 0.1801], ["N", 0.8333, 0.1667, 0.1801], ["Ga", 0.0, 0.5, 0.2219], ["Ga", 0.1667, 0.8333, 0.2219], ["Ga", 0.0, 0.0, 0.2219], ["Ga", 0.1667, 0.3333, 0.2219], ["Ga", 0.3333, 0.6667, 0.2219], ["Ga", 0.3333, 0.1667, 0.2219], ["Ga", 0.5, 0.5, 0.2219], ["Ga", 0.6667, 0.8333, 0.2219], ["Ga", 0.5, 0.0, 0.2219], ["Ga", 0.6667, 0.3333, 0.2219], ["Ga", 0.8333, 0.6667, 0.2219], ["Ga", 0.8333, 0.1667, 0.2219], ["N", 0.1667, 0.6667, 0.2356], ["N", 0.3333, 1.0, 0.2356], ["N", 0.1667, 0.1667, 0.2356], ["N", 0.3333, 0.5, 0.2356], ["N", 0.5, 0.8333, 0.2356], ["N", 0.5, 0.3333, 0.2356], ["N", 0.6667, 0.6667, 0.2356], ["N", 0.8333, 1.0, 0.2356], ["N", 0.6667, 0.1667, 0.2356], ["N", 0.8333, 0.5, 0.2356], ["N", 0.0, 0.8333, 0.2356], ["N", 1.0, 0.3333, 0.2356], ["H", 0.3333, 1.0, 0.2574], ["H", 0.1667, 0.1667, 0.2574], ["H", 0.3333, 0.5, 0.2574], ["H", 0.5, 0.8333, 0.2574], ["H", 0.6667, 0.6667, 0.2574], ["H", 0.6667, 0.1667, 0.2574], ["H", 0.8333, 0.5, 0.2574], ["H", 0.0, 0.8333, 0.2574], ["H", 1.0, 0.3333, 0.2574], ["O", 0.5122, 0.0115, 0.6405], ["O", 0.6871, 0.2804, 0.7441], ["O", 0.4363, 0.6258, 0.7287], ["O", 0.8411, 0.3246, 0.6815], ["O", 0.0502, 0.7045, 0.819], ["O", 0.6859, 0.3882, 0.9592], ["O", 0.6412, 0.4306, 0.8132], ["Ta", 0.3348, 0.0082, 0.9352], ["O", 0.5043, 0.3857, 0.7581], ["Ta", 0.8627, 0.914, 0.669], ["O", 0.5677, 0.239, 0.6878], ["O", 0.9771, 0.0147, 0.9591], ["Ta", 0.9598, 0.217, 0.9377], ["O", 0.4741, 0.3953, 0.7003], ["O", 0.1939, 0.9397, 0.7925], ["O", 0.9995, 0.2745, 0.8062], ["O", 0.3504, 0.2685, 0.8101], ["Ta", 0.5747, 0.9198, 0.935], ["O", 0.808, 0.7225, 0.8121], ["Ti", 0.4353, 0.7003, 0.7687], ["O", 0.1379, 0.3182, 0.635], ["O", 0.3853, 0.9309, 0.8237], ["O", 0.9878, 0.8596, 0.6779], ["Ta", 0.5272, 0.5876, 0.8732], ["O", 0.4317, 0.0819, 0.9002], ["Ta", 0.6557, 0.7654, 0.8133], ["O", 0.1296, 0.6119, 0.9074], ["O", 0.6276, 0.8382, 0.962], ["O", 0.5083, 0.4683, 0.6386], ["O", 0.0387, 0.1443, 0.91], ["Ta", 0.5177, 0.2682, 0.7274], ["O", 0.6625, 0.776, 0.8564], ["O", 0.0131, 0.3737, 0.7522], ["O", 0.3675, 0.8437, 0.9269], ["O", 0.5356, 0.5193, 0.9611], ["O", 0.7765, 0.9575, 0.804], ["O", 0.2263, 0.3276, 0.7392], ["O", 0.6393, 0.0284, 0.6942], ["O", 0.1082, 0.6386, 0.6835], ["O", 0.5536, 0.8693, 0.7494], ["Ti", 0.8622, 0.5972, 0.8166], ["Ta", 0.872, 0.423, 0.7492], ["O", 0.7952, 0.1582, 0.6377], ["O", 0.1963, 0.84, 0.9626], ["O", 0.2725, 0.7164, 0.7708], ["O", 0.5629, 0.8161, 0.9009], ["O", 0.8089, 0.0719, 0.8584], ["Ta", 0.6959, 0.5455, 0.9412], ["O", 0.7472, 0.0506, 0.9165], ["O", 0.8177, 0.1604, 0.9647], ["O", 0.5833, 0.641, 0.7792], ["O", 0.3087, 0.6922, 0.636], ["O", 0.0348, 0.4877, 0.8623], ["Ta", 0.1044, 0.2397, 0.6706], ["Ti", 0.3456, 0.4475, 0.7144], ["O", 0.0287, 0.0495, 0.832], ["Ti", 0.9029, 0.1042, 0.825], ["Ta", 0.1346, 0.3298, 0.7746], ["O", 0.1611, 0.9555, 0.9171], ["Ta", 0.6596, 0.1529, 0.6629], ["O", 0.3156, 0.1289, 0.6365], ["O", 0.6411, 0.3042, 0.6382], ["O", 0.5119, 0.4073, 0.8682], ["O", 0.8206, 0.518, 0.8532], ["O", 0.1167, 0.1508, 0.78], ["O", 0.2076, 0.4158, 0.6887], ["Ta", 0.9119, 0.511, 0.6752], ["O", 0.8523, 0.5688, 0.9136], ["O", 0.5116, 0.0273, 0.9601], ["O", 0.0236, 0.0346, 0.6396], ["O", 0.4069, 0.7758, 0.6888], ["O", 0.7547, 0.5389, 0.6709], ["O", 0.2923, 0.8216, 0.8725], ["O", 0.3399, 0.142, 0.9602], ["O", 0.5117, 0.5675, 0.8301], ["O", 0.8582, 0.8745, 0.9004], ["Ta", 0.2357, 0.7869, 0.8042], ["O", 0.3814, 0.1074, 0.7368], ["O", 0.9396, 0.3457, 0.9157], ["O", 0.9251, 0.0992, 0.6842], ["O", 0.7124, 0.3141, 0.8853], ["O", 0.3456, 0.5601, 0.8787], ["Ti", 0.6323, 0.357, 0.8541], ["O", 0.876, 0.5167, 0.7815], ["Ta", 0.2221, 0.6279, 0.8682], ["Ti", 0.0107, 0.979, 0.9228], ["O", 0.4988, 0.7847, 0.803], ["O", 0.6176, 0.5931, 0.907], ["O", 0.1142, 0.3204, 0.9607], ["O", 0.7432, 0.8335, 0.6371], ["O", 0.546, 0.1733, 0.8447], ["Ta", 0.8935, 0.4566, 0.8915], ["O", 0.8269, 0.6952, 0.9623], ["O", 0.29, 0.9484, 0.6827], ["O", 0.2081, 0.1635, 0.6829], ["O", 0.2495, 0.651, 0.8289], ["O", 0.713, 0.8199, 0.6976], ["Ta", 0.4935, 0.4431, 0.7955], ["O", 0.9602, 0.5154, 0.6368], ["O", 0.1657, 0.8394, 0.6374], ["O", 0.2501, 0.0565, 0.8491], ["O", 0.0233, 0.5482, 0.9636], ["Ta", 0.5675, 0.8479, 0.7104], ["Ti", 0.192, 0.0057, 0.6615], ["Ta", 0.2645, 0.7777, 0.6655], ["O", 0.3095, 0.4786, 0.7859], ["Ta", 0.1867, 0.6736, 0.9449], ["O", 0.9031, 0.539, 0.7194], ["Ti", 0.5763, 0.3996, 0.6642], ["Ta", 0.188, 0.0857, 0.8102], ["O", 0.312, 0.6361, 0.9631], ["Ti", 0.746, 0.9329, 0.8857], ["Ta", 0.3847, 0.0179, 0.8601]]}, "structure_after_r2scan": {"lattice_angstrom": [[9.567, 5.524, 0.0], [-9.567, 5.524, 0.0], [0.0, 0.0, 46.817]], "sites_fractional": [["Ga", 0.9972, 0.4991, 0.5994], ["Ga", 0.1671, 0.8304, 0.5982], ["Ga", 0.0021, 0.006, 0.6004], ["Ga", 0.1639, 0.3309, 0.5975], ["Ga", 0.3321, 0.6664, 0.5988], ["Ga", 0.3316, 0.1605, 0.599], ["Ga", 0.4976, 0.4915, 0.6004], ["Ga", 0.6752, 0.8325, 0.6002], ["Ga", 0.5004, 0.9973, 0.6005], ["Ga", 0.6617, 0.3261, 0.5989], ["Ga", 0.8304, 0.6658, 0.5936], ["Ga", 0.8304, 0.1649, 0.599], ["N", 0.1627, 0.6629, 0.5847], ["N", 0.3347, 0.9949, 0.585], ["N", 0.1678, 0.1655, 0.5848], ["N", 0.3347, 0.4994, 0.5865], ["N", 0.5061, 0.8322, 0.587], ["N", 0.497, 0.3276, 0.5852], ["N", 0.6611, 0.6603, 0.5852], ["N", 0.8358, 0.0011, 0.5854], ["N", 0.664, 0.1631, 0.5849], ["N", 0.8279, 0.4969, 0.5854], ["N", 0.9987, 0.8347, 0.5863], ["N", 0.9961, 0.3331, 0.5854], ["Ga", 0.166, 0.666, 0.5436], ["Ga", 0.3346, 1.0, 0.5439], ["Ga", 0.1671, 0.1663, 0.5437], ["Ga", 0.3339, 0.5001, 0.5443], ["Ga", 0.5014, 0.8341, 0.5447], ["Ga", 0.4994, 0.3324, 0.544], ["Ga", 0.6642, 0.6658, 0.5434], ["Ga", 0.8339, 0.0005, 0.5441], ["Ga", 0.6659, 0.1657, 0.5438], ["Ga", 0.8325, 0.4982, 0.5434], ["Ga", 0.0012, 0.8353, 0.5437], ["Ga", 0.999, 0.3331, 0.5439], ["N", 0.0, 0.5, 0.5302], ["N", 0.1667, 0.8333, 0.5302], ["N", 0.0, 0.0, 0.5302], ["N", 0.1667, 0.3333, 0.5302], ["N", 0.3333, 0.6667, 0.5302], ["N", 0.3333, 0.1667, 0.5302], ["N", 0.5, 0.5, 0.5302], ["N", 0.6667, 0.8333, 0.5302], ["N", 0.5, 0.0, 0.5302], ["N", 0.6667, 0.3333, 0.5302], ["N", 0.8333, 0.6667, 0.5302], ["N", 0.8333, 0.1667, 0.5302], ["Ga", 0.0, 0.5, 0.4883], ["Ga", 0.1667, 0.8333, 0.4883], ["Ga", 0.0, 0.0, 0.4883], ["Ga", 0.1667, 0.3333, 0.4883], ["Ga", 0.3333, 0.6667, 0.4883], ["Ga", 0.3333, 0.1667, 0.4883], ["Ga", 0.5, 0.5, 0.4883], ["Ga", 0.6667, 0.8333, 0.4883], ["Ga", 0.5, 0.0, 0.4883], ["Ga", 0.6667, 0.3333, 0.4883], ["Ga", 0.8333, 0.6667, 0.4883], ["Ga", 0.8333, 0.1667, 0.4883], ["N", 0.1667, 0.6667, 0.4747], ["N", 0.3333, 1.0, 0.4747], ["N", 0.1667, 0.1667, 0.4747], ["N", 0.3333, 0.5, 0.4747], ["N", 0.5, 0.8333, 0.4747], ["N", 0.5, 0.3333, 0.4747], ["N", 0.6667, 0.6667, 0.4747], ["N", 0.8333, 1.0, 0.4747], ["N", 0.6667, 0.1667, 0.4747], ["N", 0.8333, 0.5, 0.4747], ["N", 0.0, 0.8333, 0.4747], ["N", 1.0, 0.3333, 0.4747], ["Ga", 0.1667, 0.6667, 0.4329], ["Ga", 0.3333, 1.0, 0.4329], ["Ga", 0.1667, 0.1667, 0.4329], ["Ga", 0.3333, 0.5, 0.4329], ["Ga", 0.5, 0.8333, 0.4329], ["Ga", 0.5, 0.3333, 0.4329], ["Ga", 0.6667, 0.6667, 0.4329], ["Ga", 0.8333, 1.0, 0.4329], ["Ga", 0.6667, 0.1667, 0.4329], ["Ga", 0.8333, 0.5, 0.4329], ["Ga", 0.0, 0.8333, 0.4329], ["Ga", 1.0, 0.3333, 0.4329], ["N", 0.0, 0.5, 0.4192], ["N", 0.1667, 0.8333, 0.4192], ["N", 0.0, 0.0, 0.4192], ["N", 0.1667, 0.3333, 0.4192], ["N", 0.3333, 0.6667, 0.4192], ["N", 0.3333, 0.1667, 0.4192], ["N", 0.5, 0.5, 0.4192], ["N", 0.6667, 0.8333, 0.4192], ["N", 0.5, 0.0, 0.4192], ["N", 0.6667, 0.3333, 0.4192], ["N", 0.8333, 0.6667, 0.4192], ["N", 0.8333, 0.1667, 0.4192], ["Ga", 0.0, 0.5, 0.3774], ["Ga", 0.1667, 0.8333, 0.3774], ["Ga", 0.0, 0.0, 0.3774], ["Ga", 0.1667, 0.3333, 0.3774], ["Ga", 0.3333, 0.6667, 0.3774], ["Ga", 0.3333, 0.1667, 0.3774], ["Ga", 0.5, 0.5, 0.3774], ["Ga", 0.6667, 0.8333, 0.3774], ["Ga", 0.5, 0.0, 0.3774], ["Ga", 0.6667, 0.3333, 0.3774], ["Ga", 0.8333, 0.6667, 0.3774], ["Ga", 0.8333, 0.1667, 0.3774], ["N", 0.1667, 0.6667, 0.3637], ["N", 0.3333, 1.0, 0.3637], ["N", 0.1667, 0.1667, 0.3637], ["N", 0.3333, 0.5, 0.3637], ["N", 0.5, 0.8333, 0.3637], ["N", 0.5, 0.3333, 0.3637], ["N", 0.6667, 0.6667, 0.3637], ["N", 0.8333, 1.0, 0.3637], ["N", 0.6667, 0.1667, 0.3637], ["N", 0.8333, 0.5, 0.3637], ["N", 0.0, 0.8333, 0.3637], ["N", 1.0, 0.3333, 0.3637], ["H", 0.3333, 1.0, 0.3419], ["H", 0.1667, 0.1667, 0.3419], ["H", 0.3333, 0.5, 0.3419], ["H", 0.5, 0.8333, 0.3419], ["H", 0.6667, 0.6667, 0.3419], ["H", 0.6667, 0.1667, 0.3419], ["H", 0.8333, 0.5, 0.3419], ["H", 0.0, 0.8333, 0.3419], ["H", 1.0, 0.3333, 0.3419], ["Ga", 0.0007, 0.5041, 0.0017], ["Ga", 0.1711, 0.8359, 0.0023], ["Ga", 0.9985, 0.0026, 0.9985], ["Ga", 0.1645, 0.3346, 0.9992], ["Ga", 0.3351, 0.6641, 0.0024], ["Ga", 0.3361, 0.1674, 0.9987], ["Ga", 0.5039, 0.5021, 0.9989], ["Ga", 0.6657, 0.8347, 0.0008], ["Ga", 0.5036, 0.0065, 0.0004], ["Ga", 0.6696, 0.3392, 0.9982], ["Ga", 0.8358, 0.6721, 0.0011], ["Ga", 0.8329, 0.1689, 0.0026], ["N", 0.17, 0.6692, 0.0154], ["N", 0.3369, 0.0036, 0.0143], ["N", 0.1679, 0.1677, 0.0121], ["N", 0.3349, 0.4961, 0.0135], ["N", 0.4996, 0.8368, 0.0139], ["N", 0.5008, 0.3336, 0.0128], ["N", 0.6675, 0.6705, 0.0142], ["N", 0.8333, 0.9997, 0.0142], ["N", 0.6673, 0.1732, 0.0139], ["N", 0.834, 0.5042, 0.0141], ["N", 0.0042, 0.8392, 0.0132], ["N", 0.0009, 0.3371, 0.0145], ["Ga", 0.167, 0.6669, 0.0563], ["Ga", 0.3343, 0.0011, 0.0556], ["Ga", 0.1671, 0.1667, 0.0545], ["Ga", 0.3337, 0.4985, 0.0553], ["Ga", 0.5001, 0.8343, 0.0556], ["Ga", 0.5002, 0.3332, 0.0546], ["Ga", 0.6663, 0.6669, 0.0555], ["Ga", 0.8336, 0.9994, 0.0556], ["Ga", 0.6663, 0.1682, 0.0555], ["Ga", 0.8328, 0.5, 0.0554], ["Ga", 0.0003, 0.8345, 0.0553], ["Ga", 0.0007, 0.3342, 0.0558], ["N", 0.0, 0.5, 0.0691], ["N", 0.1667, 0.8333, 0.0691], ["N", 0.0, 0.0, 0.0691], ["N", 0.1667, 0.3333, 0.0691], ["N", 0.3333, 0.6667, 0.0691], ["N", 0.3333, 0.1667, 0.0691], ["N", 0.5, 0.5, 0.0691], ["N", 0.6667, 0.8333, 0.0691], ["N", 0.5, 0.0, 0.0691], ["N", 0.6667, 0.3333, 0.0691], ["N", 0.8333, 0.6667, 0.0691], ["N", 0.8333, 0.1667, 0.0691], ["Ga", 0.0, 0.5, 0.1109], ["Ga", 0.1667, 0.8333, 0.1109], ["Ga", 0.0, 0.0, 0.1109], ["Ga", 0.1667, 0.3333, 0.1109], ["Ga", 0.3333, 0.6667, 0.1109], ["Ga", 0.3333, 0.1667, 0.1109], ["Ga", 0.5, 0.5, 0.1109], ["Ga", 0.6667, 0.8333, 0.1109], ["Ga", 0.5, 0.0, 0.1109], ["Ga", 0.6667, 0.3333, 0.1109], ["Ga", 0.8333, 0.6667, 0.1109], ["Ga", 0.8333, 0.1667, 0.1109], ["N", 0.1667, 0.6667, 0.1246], ["N", 0.3333, 1.0, 0.1246], ["N", 0.1667, 0.1667, 0.1246], ["N", 0.3333, 0.5, 0.1246], ["N", 0.5, 0.8333, 0.1246], ["N", 0.5, 0.3333, 0.1246], ["N", 0.6667, 0.6667, 0.1246], ["N", 0.8333, 1.0, 0.1246], ["N", 0.6667, 0.1667, 0.1246], ["N", 0.8333, 0.5, 0.1246], ["N", 0.0, 0.8333, 0.1246], ["N", 1.0, 0.3333, 0.1246], ["Ga", 0.1667, 0.6667, 0.1664], ["Ga", 0.3333, 1.0, 0.1664], ["Ga", 0.1667, 0.1667, 0.1664], ["Ga", 0.3333, 0.5, 0.1664], ["Ga", 0.5, 0.8333, 0.1664], ["Ga", 0.5, 0.3333, 0.1664], ["Ga", 0.6667, 0.6667, 0.1664], ["Ga", 0.8333, 1.0, 0.1664], ["Ga", 0.6667, 0.1667, 0.1664], ["Ga", 0.8333, 0.5, 0.1664], ["Ga", 0.0, 0.8333, 0.1664], ["Ga", 1.0, 0.3333, 0.1664], ["N", 0.0, 0.5, 0.1801], ["N", 0.1667, 0.8333, 0.1801], ["N", 0.0, 0.0, 0.1801], ["N", 0.1667, 0.3333, 0.1801], ["N", 0.3333, 0.6667, 0.1801], ["N", 0.3333, 0.1667, 0.1801], ["N", 0.5, 0.5, 0.1801], ["N", 0.6667, 0.8333, 0.1801], ["N", 0.5, 0.0, 0.1801], ["N", 0.6667, 0.3333, 0.1801], ["N", 0.8333, 0.6667, 0.1801], ["N", 0.8333, 0.1667, 0.1801], ["Ga", 0.0, 0.5, 0.2219], ["Ga", 0.1667, 0.8333, 0.2219], ["Ga", 0.0, 0.0, 0.2219], ["Ga", 0.1667, 0.3333, 0.2219], ["Ga", 0.3333, 0.6667, 0.2219], ["Ga", 0.3333, 0.1667, 0.2219], ["Ga", 0.5, 0.5, 0.2219], ["Ga", 0.6667, 0.8333, 0.2219], ["Ga", 0.5, 0.0, 0.2219], ["Ga", 0.6667, 0.3333, 0.2219], ["Ga", 0.8333, 0.6667, 0.2219], ["Ga", 0.8333, 0.1667, 0.2219], ["N", 0.1667, 0.6667, 0.2356], ["N", 0.3333, 1.0, 0.2356], ["N", 0.1667, 0.1667, 0.2356], ["N", 0.3333, 0.5, 0.2356], ["N", 0.5, 0.8333, 0.2356], ["N", 0.5, 0.3333, 0.2356], ["N", 0.6667, 0.6667, 0.2356], ["N", 0.8333, 1.0, 0.2356], ["N", 0.6667, 0.1667, 0.2356], ["N", 0.8333, 0.5, 0.2356], ["N", 0.0, 0.8333, 0.2356], ["N", 1.0, 0.3333, 0.2356], ["H", 0.3333, 1.0, 0.2574], ["H", 0.1667, 0.1667, 0.2574], ["H", 0.3333, 0.5, 0.2574], ["H", 0.5, 0.8333, 0.2574], ["H", 0.6667, 0.6667, 0.2574], ["H", 0.6667, 0.1667, 0.2574], ["H", 0.8333, 0.5, 0.2574], ["H", 0.0, 0.8333, 0.2574], ["H", 1.0, 0.3333, 0.2574], ["O", 0.5107, 0.0018, 0.6403], ["O", 0.6885, 0.2521, 0.7424], ["O", 0.4359, 0.6035, 0.7274], ["O", 0.8466, 0.3082, 0.6809], ["O", 0.0542, 0.6742, 0.8171], ["O", 0.6898, 0.3796, 0.9594], ["O", 0.6455, 0.4074, 0.8135], ["Ta", 0.3397, 0.0024, 0.9349], ["O", 0.5225, 0.371, 0.758], ["Ta", 0.8591, 0.8961, 0.6684], ["O", 0.57, 0.2223, 0.6872], ["O", 0.9777, 0.008, 0.9589], ["Ta", 0.9649, 0.2037, 0.9376], ["O", 0.4726, 0.3748, 0.6998], ["O", 0.2006, 0.9141, 0.7918], ["O", 0.0181, 0.2557, 0.8079], ["O", 0.3554, 0.2435, 0.8083], ["Ta", 0.5869, 0.9244, 0.9352], ["O", 0.8136, 0.6992, 0.8118], ["Ti", 0.4448, 0.6777, 0.768], ["O", 0.1384, 0.3151, 0.6355], ["O", 0.3915, 0.9081, 0.8233], ["O", 0.9898, 0.849, 0.677], ["Ta", 0.5316, 0.5619, 0.8721], ["O", 0.4369, 0.0702, 0.8997], ["Ta", 0.6637, 0.7456, 0.8134], ["O", 0.1371, 0.6023, 0.9073], ["O", 0.631, 0.8345, 0.9617], ["O", 0.5168, 0.464, 0.6387], ["O", 0.048, 0.1339, 0.9098], ["Ta", 0.5214, 0.2502, 0.727], ["O", 0.665, 0.7542, 0.8566], ["O", 0.0132, 0.3385, 0.753], ["O", 0.3739, 0.8388, 0.9279], ["O", 0.5441, 0.5157, 0.961], ["O", 0.7852, 0.9365, 0.8038], ["O", 0.2395, 0.3095, 0.7392], ["O", 0.6375, 0.0079, 0.6931], ["O", 0.1072, 0.6354, 0.6833], ["O", 0.5595, 0.8474, 0.7486], ["Ti", 0.8651, 0.5709, 0.8154], ["Ta", 0.8735, 0.3908, 0.7487], ["O", 0.7964, 0.1435, 0.6374], ["O", 0.2021, 0.8353, 0.9628], ["O", 0.2783, 0.6877, 0.7708], ["O", 0.5687, 0.8221, 0.9005], ["O", 0.8218, 0.0548, 0.8582], ["Ta", 0.7024, 0.5366, 0.941], ["O", 0.7654, 0.0428, 0.9165], ["O", 0.819, 0.152, 0.9643], ["O", 0.5899, 0.6213, 0.7789], ["O", 0.3085, 0.6868, 0.6361], ["O", 0.0443, 0.4721, 0.8626], ["Ta", 0.0883, 0.223, 0.67], ["Ti", 0.3395, 0.4258, 0.7122], ["O", 0.0347, 0.0193, 0.8316], ["Ti", 0.9149, 0.0817, 0.8249], ["Ta", 0.1424, 0.3047, 0.7747], ["O", 0.1645, 0.9434, 0.9167], ["Ta", 0.6606, 0.1378, 0.663], ["O", 0.3188, 0.1309, 0.6373], ["O", 0.6437, 0.294, 0.638], ["O", 0.5186, 0.3826, 0.868], ["O", 0.8282, 0.4991, 0.8527], ["O", 0.1184, 0.1229, 0.7788], ["O", 0.188, 0.3944, 0.6903], ["Ta", 0.913, 0.4961, 0.6757], ["O", 0.8575, 0.555, 0.9134], ["O", 0.5176, 0.0265, 0.9601], ["O", 0.0209, 0.0305, 0.6398], ["O", 0.3991, 0.7624, 0.6896], ["O", 0.7548, 0.5217, 0.6731], ["O", 0.3027, 0.8044, 0.8728], ["O", 0.3417, 0.1359, 0.9598], ["O", 0.5189, 0.5452, 0.8295], ["O", 0.8615, 0.8577, 0.9014], ["Ta", 0.2425, 0.7609, 0.8039], ["O", 0.3813, 0.0926, 0.7366], ["O", 0.9482, 0.335, 0.9159], ["O", 0.9139, 0.0754, 0.6849], ["O", 0.7225, 0.2967, 0.8854], ["O", 0.3537, 0.5396, 0.8795], ["Ti", 0.6404, 0.3342, 0.8537], ["O", 0.8729, 0.4805, 0.7813], ["Ta", 0.2318, 0.6099, 0.8691], ["Ti", 0.0155, 0.9685, 0.9229], ["O", 0.5073, 0.7648, 0.8025], ["O", 0.6232, 0.5798, 0.9063], ["O", 0.1171, 0.3114, 0.9609], ["O", 0.746, 0.8194, 0.6354], ["O", 0.5586, 0.1505, 0.8446], ["Ta", 0.9017, 0.4447, 0.8912], ["O", 0.8338, 0.6871, 0.9618], ["O", 0.2905, 0.9449, 0.6826], ["O", 0.1992, 0.1559, 0.6831], ["O", 0.2606, 0.6328, 0.8298], ["O", 0.7049, 0.7941, 0.6955], ["Ta", 0.4988, 0.4212, 0.7949], ["O", 0.9598, 0.5056, 0.6371], ["O", 0.1675, 0.8377, 0.6372], ["O", 0.2598, 0.0363, 0.8479], ["O", 0.0287, 0.5448, 0.9635], ["Ta", 0.564, 0.8259, 0.7095], ["Ti", 0.1928, 0.0023, 0.6617], ["Ta", 0.2637, 0.773, 0.6654], ["O", 0.3191, 0.4547, 0.7859], ["Ta", 0.1927, 0.6686, 0.9448], ["O", 0.9115, 0.5141, 0.72], ["Ti", 0.5765, 0.3851, 0.664], ["Ta", 0.1934, 0.0596, 0.8091], ["O", 0.3144, 0.6288, 0.9635], ["Ti", 0.7518, 0.9177, 0.8858], ["Ta", 0.3932, 0.9974, 0.8594]]}, "definitions": "The barrier for holes is the channel's valence edge less the insulator's, and that for electrons is the insulator's conduction edge less the channel's. By our own rule, the glass's valence edge passes over one filled level for every 20 anions, which in oxides usually puts it 0.2 to 0.7 eV under the highest, and with nitrogen can put it further. Its conduction edge passes over up to as many empty levels that are spread over fewer than ten atoms.", "run_times": ["r²SCAN and HSE06 on the channel's crystal (4 atoms): 11 s on 16 vCPUs (Intel Xeon).", "melt, quench and vibrations of the glass with PET-MAD, 6 runs (97 atoms): 1,392 to 2,177 s each on 4 vCPUs (AMD EPYC).", "r²SCAN relaxation of the glass in the DFT code, 6 runs (97 atoms): 193 to 1,051 s each on 16 vCPUs (AMD EPYC, Intel Xeon).", "levels of the glass in the DFT code, once with HSE06 and twice with dielectric-dependent PBE0, 6 runs (97 atoms): 262 to 552 s each on 16 vCPUs (AMD EPYC, Intel Xeon).", "melt and quench of the insulator on the channel with PET-MAD, 10 runs (281 atoms): 668 to 3,805 s each on 16 vCPUs (AMD EPYC, Intel Xeon).", "r²SCAN relaxation of the stack in the DFT code, 10 runs (371 atoms): 432 to 1,007 s each on 16 vCPUs (AMD EPYC, Intel Xeon)."]}